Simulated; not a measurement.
{"formula": "CsCoScSe3", "space_group": "Cmcm", "property": "lattice thermal conductivity", "of": {"temperature_K": 300}, "method": {"name": "the phonons' Boltzmann equation with three-phonon, four-phonon and isotope scattering but none by spins, and wave-like tunnelling between branches, on forces from r²SCAN+rVV10", "program": "The DFT code, phono3py 4.13 and FourPhonon 1.3, with our own scripts for the force constants", "known_error": "In our test of r²SCAN near 300 K on 44 crystals that are bonded in three dimensions, it lay typically 13% above single crystals' measured values and 50% above polycrystals', and one in ten was off by a factor of 2. None of those was a metal or a magnet, or held hydrogen."}, "notes": ["The crystal is taken as perfectly ordered, and any mixing of its elements on one kind of site, as in a solid solution, would usually lower the conductivity, and greatly if their masses differ widely.", "The conductivity is a mean over directions, for the perfect lattice as it is at 0 K, whether or not that survives to this temperature.", "The force constants were fitted to the forces in 58 randomly displaced supercells, with Born charges found by perturbation theory with PBEsol+U, on the crystal as relaxed in that, with a U of 3.32 eV on Co.", "The strongest bonds set the cubic forces' share, which says little of a loosely held atom.", "The carriers' medians are weighted by the heat that each mode carries, and that of the free path needn't be the product of the other two. These medians follow whichever modes still carry the heat, so more scattering can raise them.", "The carriers' speed along a direction is only its part that way, and the figures that name no direction are of the mean.", "Branches are counted from the lowest at each wavevector.", "The phonons' mesh has 630 wavevectors, and a listed mode's share of the heat is that of all its equivalent wavevectors together. The modes nearest Γ also stand for the longer waves that the mesh misses, so their shares, and those of the lowest frequencies, depend on the mesh.", "Tunnelling between branches is in the conductivity, and is left out of the shares of the heat and of the medians.", "An element's sites are numbered in the order in which the structure lists them.", "The heat capacity and the diffusivity too are the vibrations' alone.", "Wavevectors q are in the reciprocal axes of the conventional cell.", "The remaining notes are on the crystal's structure and ground state.", "r²SCAN's large moments can open a gap in a chalcogenide or pnictide of Fe, Co or Ni that is really a metal, as FeSe is, though a real gap may also be over twice as wide.", "r²SCAN+rVV10 can choose the wrong magnetic order, or give one to a crystal that really has none."], "structure": {"cell": {"a": 3.94, "b": 15.848, "c": 10.371}, "sites": [["Cs", "4c", 0, 0.2578, 0.25], ["Co", "4c", 0, 0.5351, 0.25], ["Sc", "4a", 0, 0, 0], ["Se", "4c", 0, 0.9464, 0.25], ["Se", "8f", 0, 0.3866, 0.5539]], "relaxed_in": "r²SCAN+rVV10", "starting_structure": "a calculated one, made by putting other elements into a structure from the Materials Project or the Crystallography Open Database and relaxing it with the learned potential PET-OMat"}, "values": {"conductivity_W_per_m_K": 2.2, "conductivity_by_axis_W_per_m_K": {"a": 3.4, "b": 0.93, "c": 2.1}, "isotopically_pure_conductivity_W_per_m_K": 2.2, "conductivity_in_100_nm_grains_W_per_m_K": 1.7, "conductivity_by_axis_within_one_100_nm_grain_W_per_m_K": {"a": 2.7, "b": 0.69, "c": 1.7}, "frequency_below_which_heat_is_carried_in_100_nm_grains_cm-1": {"50%": 61, "90%": 191}, "percent_of_heat_by_the_lowest_three_branches_in_100_nm_grains": 37, "lattice_thermal_diffusivity_mm2_per_s": 1.5, "isochoric_heat_capacity_MJ_per_m3_K": 1.47, "heat_carriers": {"median_free_path_nm": 12, "median_speed_km_per_s": 1.6, "median_lifetime_ps": 8.1, "percent_of_heat_capacity_that_carries_half_the_heat": 3.6}, "heat_carriers_along_the_best_direction": {"median_speed_km_per_s": 1.4, "median_lifetime_ps": 7.9, "percent_of_heat_capacity_that_carries_half_the_heat": 2.8}, "heat_carriers_along_the_worst_direction": {"median_speed_km_per_s": 1.4, "median_lifetime_ps": 13, "percent_of_heat_capacity_that_carries_half_the_heat": 0.33}, "frequency_below_which_heat_is_carried_cm-1": {"50%": 51, "90%": 157}, "percent_of_heat_by_frequency_cm-1": {"0 to 25": 23, "25 to 50": 26, "50 to 75": 20, "75 to 100": 10, "100 to 125": 7, "125 to 150": 3, "150 to 175": 1, "175 to 200": 2, "200 to 225": 3, "over 225": 4}, "percent_of_heat_by_branch": {"1": 10, "2": 19, "3": 19, "4": 5, "5": 5, "6": 4, "7 to 36": 38}, "modes_that_carry_the_most_heat": [{"branch": 3, "at": "q = (1/15, 0, 0)", "equivalent_wavevectors": 2, "frequency_cm-1": 22, "speed_km_per_s": 3.8, "lifetime_ps": 81, "percent_of_heat": 4.2}, {"branch": 2, "at": "q = (0, 0, 1/7)", "equivalent_wavevectors": 2, "frequency_cm-1": 10, "speed_km_per_s": 2.1, "lifetime_ps": 210, "percent_of_heat": 2.5}, {"branch": 3, "at": "q = (1/15, 0, 1/7)", "equivalent_wavevectors": 4, "frequency_cm-1": 27, "speed_km_per_s": 3.5, "lifetime_ps": 31, "percent_of_heat": 2.2}, {"branch": 2, "at": "q = (1/15, 0, 0)", "equivalent_wavevectors": 2, "frequency_cm-1": 12, "speed_km_per_s": 2.1, "lifetime_ps": 120, "percent_of_heat": 2.0}, {"branch": 2, "at": "q = (1/15, 1/3, 0)", "equivalent_wavevectors": 4, "frequency_cm-1": 18, "speed_km_per_s": 1.9, "lifetime_ps": 65, "percent_of_heat": 1.6}, {"branch": 3, "at": "q = (0, 0, 1/7)", "equivalent_wavevectors": 2, "frequency_cm-1": 19, "speed_km_per_s": 3.8, "lifetime_ps": 39, "percent_of_heat": 1.5}, {"branch": 2, "at": "q = (1/15, 0, 1/7)", "equivalent_wavevectors": 4, "frequency_cm-1": 18, "speed_km_per_s": 2.4, "lifetime_ps": 45, "percent_of_heat": 1.5}, {"branch": 1, "at": "q = (1/15, 1/3, 1/7)", "equivalent_wavevectors": 8, "frequency_cm-1": 19, "speed_km_per_s": 1.8, "lifetime_ps": 40, "percent_of_heat": 1.5}], "heat_capacity_weighted_anharmonic_linewidth_percent_of_frequency": 1.7, "cubic_forces_at_classical_thermal_displacements_percent_of_harmonic": 23, "four_phonon_percent_of_heat_carrying_phonons_scattering": 12, "tunnelling_percent_of_conductivity": 4}, "ground_state": {"method": "r²SCAN+rVV10", "program": "dft", "energy_above_hull_meV_per_atom": 0, "magnetic_order": "antiferromagnetic"}, "notes_on_the_results": {"notes": ["The forces are those of the antiferromagnetic state that was calculated, at 0 K. Its spins then have less symmetry than the crystal, so the fit averages the force constants over their domains, and misses the harmonic forces by 0.2%. Heat that the spins carry is left out, and so is their scattering of phonons. That scattering would lower the lattice's part, above all where the spins are disordered. In our test at 300 K, MnF₂, MnO and MnTe, and NiO and Fe₂O₃ with a U, came out at 0.7 to 1.4 times their measured conductivities, but Cr₂O₃ at 3.4 times.", "The conductivity would be 14% higher without four-phonon scattering, and 3% lower in the relaxation-time approximation.", "Our own correction for the longest sound waves, which phono3py's mesh samples poorly, gives 9% of the conductivity.", "The grains' walls are taken to scatter every phonon. The conductivity in grains includes 0.09 W/(m K) of tunnelling, which was calculated again with the walls' scattering added to the modes' widths. The values by axis within one grain include tunnelling.", "Tunnelling isn't calculated again for the mean values without four-phonon scattering and with one isotope of each element, but is held at 0.09 W/(m K).", "By the fitted force constants, the lowest optical mode at Γ is 46 cm⁻¹, with 47% of its kinetic energy on Cs and 37% on Se (25% on Se2 and 13% on Se1); and the lowest mode of the waves that double the cell, at q = (0, 0, 1/2), is 28 cm⁻¹, moving the atoms mostly along b, with 49% of its kinetic energy on Se (33% on Se2 and 17% on Se1), 31% on Cs and 11% on Co. Under 40 cm⁻¹ the fit can be off by tens of cm⁻¹, and can hide a weak instability. A mode can be low because its atoms are heavy, so these shares needn't show which atom is held most loosely.", "A separate calculation of its harmonic spectrum, by frozen waves, found no imaginary mode at its own wavevectors."]}, "run_times": {"this_property": ["Drawing of randomly displaced supercells: 2 s on 4 vCPUs (AMD EPYC).", "r²SCAN+rVV10 single point, 62 runs (spin-polarised): from 28 s (72 atoms, 4 k-points) to 11 min (120 atoms, 9 k-points) on 16 vCPUs, summing to 2.3 h.", "PBEsol+U single point, 4 runs (24 atoms, spin-polarised): from 34 s (8 k-points, light settings) to 55 s (16 k-points) on 4 vCPUs (Intel Xeon), summing to 2.9 min.", "PBEsol+U single point, 2 runs (24 atoms, spin-polarised): 17 s (60 k-points) and 77 s (64 k-points) on 16 vCPUs.", "PBEsol+U search for the lowest filling of the orbitals, 2 runs (24 atoms, 4 k-points, spin-polarised, light settings): 33 s to 2.8 min each on 4 vCPUs (Intel Xeon).", "PBEsol+U relaxation (24 atoms, 36 k-points, spin-polarised, 5 steps): 48 s on 16 vCPUs (Intel Xeon).", "PBEsol+U single point with band energies, 3 runs (24 atoms, 60 k-points, spin-polarised): from 19 s (bands at 10 k-points) to 2.6 min (bands at 69 k-points) on 16 vCPUs, summing to 4.3 min.", "PBEsol+U DFPT permittivity and Born charges with their ground state (24 atoms, 45 k-points, further k-points of its own for the field's response, spin-polarised): 18 min on 16 vCPUs (Intel Xeon).", "phono3py and FourPhonon, phonon Boltzmann transport with three-phonon scattering and randomly sampled four-phonon processes, after a fit of force constants to given forces (12 atoms, 630 three-phonon q-points): 3.9 min on 16 vCPUs (AMD EPYC).", "Together these used 46 vCPU-hours."]}}